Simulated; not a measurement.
{"formula": "RbNp2F11", "space_group": "Ibam", "property": "refractive index and optical absorption", "method": {"name": "r²SCAN by independent particles, moved to HSE06's gap, without excitons, local fields, phonons or spin–orbit coupling", "program": "dft", "known_error": "We have no test on magnets, and in our tests on 54 other crystals with direct gaps over 1.2 eV, it missed the refractive index measured below the gap by 3% on average."}, "notes": ["Spin–orbit coupling, which is left out, splits a partly filled f shell, and may change the gap and this spectrum markedly.", "The onsets share the error of HSE06's gap. We have no test on such magnets, and in our tests on four magnetic dioxides of actinides HSE06 missed the measured gap by 0.3 eV on average.", "The remaining notes are on the crystal's structure and ground state.", "A partly filled 5f shell has several states in r²SCAN, and a calculation can end in one that is up to 0.1 eV per atom above the lowest, with another gap and another ranking of the magnetic orders.", "The ground state's moments on neptunium are the spins alone, without the orbital moments that spin–orbit coupling brings. The real moments on neptunium, and their order, may be quite different, or they may vanish.", "r²SCAN puts the filled 5f levels of neptunium too high and the empty ones too low, so the real gap may be much wider than r²SCAN's, as it was by 1.5 to 2 eV in our tests of three dioxides.", "With spin–orbit coupling a gap in r²SCAN is usually too narrow, so it needn't be nearer the real one than the gap without.", "r²SCAN can choose the wrong magnetic order, or give one to a crystal that really has none."], "caution": "Some of these results are doubtful; see the notes after them.", "structure": {"cell": {"a": 8.525, "b": 10.617, "c": 12.969}, "sites": [["Rb", "4a", 0, 0, 0.25], ["Np", "8j", 0.1441, 0.3192, 0], ["F", "4d", 0.5, 0, 0], ["F", "8j", 0.139, 0.7139, 0], ["F", "16k", 0.0867, 0.1964, 0.1151], ["F", "16k", 0.2514, 0.0754, 0.388]], "relaxed_in": "r²SCAN", "starting_structure": "a calculated one from the Alexandria database"}, "values": {"refractive_index_at_long_wavelengths": 1.47, "electronic_permittivity": 2.16, "refractive_index_at_589_nm": 1.48, "refractive_index_at_589_nm_by_polarisation": {"along a": 1.46, "along b": 1.49, "along c": 1.51}, "birefringence_at_long_wavelengths": 0.049, "birefringence_at_589_nm": 0.049, "abbe_number": 44, "onset_of_direct_absorption_at_1_per_μm_eV": 3.67, "onset_above_band_gap_eV": 0.01, "onset_of_direct_absorption_at_10_per_μm_eV": 6.21, "direct_absorption_at_589_nm_per_μm": 0, "efficiency_of_an_ideal_solar_cell_0.5_μm_thick_by_direct_absorption_percent": 0.3}, "ground_state": {"method": "r²SCAN", "program": "dft", "energy_above_hull_meV_per_atom": 3, "magnetic_order": "antiferromagnetic"}, "notes_on_the_results": {"notes": ["Every transition is moved up by 2.36 eV, which makes the least direct gap 3.67 eV, as in HSE06. That is also its band gap, to within 0.02 eV.", "The transition across r²SCAN's least direct gap, at Γ, is forbidden or nearly so: its Kane energy 2|p|²/m is under 0.01 eV. No transition at that point up to 3.0 eV higher has a mean Kane energy of 1 eV.", "Some polarisation reaches 1 per μm at 3.67 eV, and each has done so by 5.83 eV. But they don't all reach it at once until 6.14 eV. By axis, it is first reached at 3.67 eV along a, 4.41 eV along b and 5.83 eV along c.", "Up to 11 eV, the mean ε₂, smoothed by 0.1 eV, has 5 peaks, of which the lowest in energy and the most prominent are 1.6 at 7.0 eV, 1.8 at 8.1 eV, 2.1 at 9.2 eV and 2.2 at 9.7 eV.", "The shift exceeds the gap that it corrects, so the strength of the absorption near the edge is uncertain. Where that absorption is strong, the index is uncertain too, even at long wavelengths. In a magnet one shift for all transitions is crude, and those within an ion's own shell, which colour many such crystals, are missing. With Np, spin–orbit coupling could lower the edge by anything from almost nothing to about 1.2 eV, and no value from this spectrum is corrected for that. If p, d or f levels of Np form a band edge, spin–orbit coupling mixes them, which can brighten a weak or forbidden transition, though not one that parity forbids, and can shrink the spread between polarisations. r²SCAN misplaces the f levels of Np, so the transitions from or to them are unreliable.", "The remaining notes are on the crystal's structure and ground state.", "The crystal's relaxation moved far from the starting structure."]}, "run_times": {"this_property": ["HSE06 single point with band energies (28 atoms, 16 k-points, bands at 3 k-points, spin-polarised): 11 min on 16 vCPUs (Intel Xeon).", "HSE06 single point with band energies (28 atoms, 16 k-points, bands at 3 k-points, spin-polarised): 6.1 min on 32 vCPUs (AMD EPYC).", "PBEsol+U single point, 2 runs (28 atoms, 2×2×2 k-mesh, spin-polarised): 17 to 34 s each on 4 vCPUs (AMD EPYC).", "PBEsol+U search for the lowest filling of the orbitals (28 atoms, 2×2×2 k-mesh, spin-polarised, light settings): 79 s on 4 vCPUs (AMD EPYC).", "r²SCAN single point with independent-particle optics, 2 runs (28 atoms, 72 k-points, spin-polarised): 4.7 min (1 k-point for the optics, 88 empty bands) and 23 min (159 empty bands, k·p interpolation between the k-points) on 16 vCPUs (Intel Xeon).", "Together these used 14 vCPU-hours."]}}